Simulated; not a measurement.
{"material": "P6/mmm NbB₂(10-11) on P4/mmm SrNb₄O₆(001)", "family": "joints between two conductors", "design": {"substrate": "SrNb4O6", "film": "NbB2", "fit": 1}, "method": "One abrupt interface between two stoichiometric slabs in vacuum, at 0 K, with the film strained to the substrate. Indices are on the axes of each space group's standard setting. Each crystal was relaxed beforehand in r²SCAN+rVV10 in VASP. The learned potential PET-MAD ranked its faces and endings, and with D3 chose the arrangement, and but for magnetic metals and some other magnets set the film's thinning and inner displacements and each slab's far face, which DFT holds as they are. r²SCAN+rVV10 in our DFT code (PAW, 480 eV, dipole correction) relaxed up to 6 Å on each side of the interface, and the same atoms of each slab alone, for up to three pairs of endings. The values are those of the pair with the highest work of separation less the cost of its two cuts, which is the potential's less what the bare slabs gain in DFT.", "check_against_measurements": {"summary": "The works were compared with published values for 30 pairs. The 6 pairs of solid elements, whose values rest on estimated surface energies, were 0.27 J/m² off (root mean square), but the 24 of a metal on a carbide, nitride or boride, mostly measured as liquid drops and then raised by 28% (the median by which the solid metals' calculated surface energies exceed their liquids' measured surface tensions), were 1.3 J/m² too high on average, and their differences hardly beat predicting none (1.15 against 1.26 J/m²). The work functions of 41 faces, nearly all of elements, were 0.31 eV off, and 0.11 eV too low on average. Works between other compounds, and the distance, are unchecked. About a fifth of the library was added after this comparison: most of its magnets, ordered alloys and semimetals, every crystal of over 24 atoms, and those with Pr, Nd or a noble gas.", "properties": {"work of separation": {"bar": "missed, with an error in a change of 1.18 J/m², against a bar of 0.45 and 1.44 for predicting no change", "least_change_taken_as_resolved": "1.45 J/m²"}, "contact potential": {"bar": "missed, with an error in a change of 0.41 eV, against a bar of 0.30 and 0.82 for predicting no change", "least_change_taken_as_resolved": "0.45 eV"}}}, "warnings": ["Nothing tests how far the two crystals would react in time, or whether this interface could be grown. Other faces, endings or oxygen contents can give very different values."], "substrate": {"formula": "SrNb4O6", "space_group": "P4/mmm", "lattice_lengths_A": [4.162, 4.162, 16.19], "face": "(001)", "cells_in_the_ending": 1, "outer_planes_before_relaxing": "SrO, NbO₂ at 2.0 Å", "on_the_relaxed_bare_face": "each element's outermost atom lies at a depth of 0.0 Å for O, 0.3 Å for Sr and 1.9 Å for Nb", "bare_work_function_eV": 1.33}, "film": {"formula": "NbB2", "space_group": "P6/mmm", "lattice_lengths_A": [3.098, 3.098, 3.32], "face": "(10-11)", "cells_in_the_ending": 1, "outer_planes_before_relaxing": "B, Nb at 0.3 Å, B at 0.7 Å, B at 2.1 Å", "on_the_relaxed_bare_face": "each element's outermost atom lies at a depth of 0.0 Å for B and 0.4 Å for Nb", "note": "The lattice lengths are the unstrained crystal's, and the bare levels the strained film's.", "bare_work_function_eV": 4.41}, "fit": "8 cells of NbB₂(10-11) on 6 of SrNb₄O₆(001), with [10-1-2] along [100], in 103.9 Å² and 276 atoms; the film is strained by +0.8% and −2.5% in the plane and +0.2% along its normal", "values": {"work_of_separation_J_per_m2": 1.54, "shortest_distance_across_A": 2.41, "contact_potential_eV": 3.08}, "standard_errors": {}, "definitions": {"work_of_separation_J_per_m2": "The energy to part the interface into two relaxed slabs, with the film still strained.", "shortest_distance_across_A": "The shortest distance between an atom of the substrate and one of the film.", "contact_potential_eV": "The film's work function less the substrate's, on the bare faces that join."}, "search": ["the learned potential PET-MAD, with D3's dispersion, relaxed 32 placings of 2 pairs of endings, and has a work of separation of 1.75 J/m² for this one", "SrNb₄O₆ ends, before relaxing and in one cell of its face, in SrO, NbO₂ at 2.0 Å", "NbB₂ ends, before relaxing and in one cell of its face, in B, Nb at 0.3 Å, B at 0.7 Å, B at 2.1 Å"], "other_endings": ["in the same DFT with SrNb₄O₆ ending in NbO₂, Nb₂O at 2.2 Å, which ranks 0.15 J/m² behind: contact potential +1.42 eV and work of separation 1.41 J/m², with a bare work function of 2.98 eV for SrNb₄O₆ and B–Nb nearest across (its joined cell's furthest atom, of Nb, moved 0.49 Å)"], "bonding": "shortest distance across 2.41 Å (Nb–O, the film's atom first); contacts within 1.17 times their covalent radii and 0.7 Å of both atoms' shortest: Nb–O 5.8 per nm² at 2.41–2.61 Å, B–Sr 13.5 per nm² at 2.58–3.21 Å", "structure": {"cell_A": [[8.324, 0.0, 0.0], [0.0, 12.486, 0.0], [0.0, 0.0, 40.96]], "symbols": "O O Nb Nb Nb O Nb O O O Nb Nb Nb O O Sr O Nb O O O Sr O O Nb Nb Nb O Nb O O O Nb Nb Nb O O Sr O Nb O O O Sr O O Nb Nb Nb O Nb O O O Nb Nb Nb O O Sr O Nb O O O Sr O O Nb Nb Nb O Nb O O O Nb Nb Nb O O Sr O Nb O O O Sr O O Nb Nb Nb O Nb O O O Nb Nb Nb O O Sr O Nb O O O Sr O O Nb Nb Nb O Nb O O O Nb Nb Nb O O Sr O Nb O O O Sr B Nb B B Nb B B Nb B B Nb B B Nb B B Nb B B Nb B B Nb B B Nb B B Nb B B Nb B B Nb B B Nb B B Nb B B Nb B B Nb B B Nb B B Nb B B Nb B B Nb B B Nb B B Nb B B Nb B B Nb B B Nb B B Nb B B Nb B B Nb B B Nb B B Nb B B Nb B B Nb B B Nb B B Nb B B Nb B B Nb B B Nb B B Nb B B Nb B B Nb B B Nb B B Nb B B Nb B B Nb B B Nb B B Nb B B Nb B B Nb B", "substrate_atoms": 132, "positions_from_the_learned_potential_A": [[8.32, 2.08, 6.78], [2.08, 0.0, 6.78], [2.08, 2.09, 6.91], [8.32, 2.08, 8.82], [2.08, 12.48, 8.82], [0.0, 0.0, 8.99], [2.08, 2.08, 11.01], [0.0, 2.08, 11.01], [2.08, 0.0, 11.01], [0.0, 0.0, 13.05], [0.0, 2.08, 13.14], [2.08, 0.0, 13.14], [2.08, 2.08, 15.09], [0.0, 2.08, 15.27], [2.08, 0.0, 15.27], [8.31, 0.0, 17.01], [2.08, 2.23, 17.24], [2.07, 2.08, 19.19], [8.32, 2.09, 19.16], [2.06, 0.0, 18.93], [2.09, 1.63, 21.08], [0.11, 12.47, 20.72], [8.32, 6.24, 6.78], [2.08, 4.16, 6.78], [2.08, 6.25, 6.91], [8.32, 6.24, 8.82], [2.08, 4.15, 8.82], [0.0, 4.16, 8.99], [2.08, 6.24, 11.01], [0.0, 6.24, 11.01], [2.08, 4.16, 11.01], [0.0, 4.16, 13.05], [0.0, 6.24, 13.14], [2.08, 4.16, 13.14], [2.08, 6.24, 15.09], [0.0, 6.24, 15.27], [2.08, 4.16, 15.27], [8.32, 4.17, 17.04], [2.08, 6.17, 17.22], [2.08, 6.27, 19.17], [8.32, 6.23, 19.09], [2.07, 4.18, 19.38], [2.12, 6.8, 21.01], [8.16, 4.24, 20.82], [8.32, 10.41, 6.78], [2.08, 8.33, 6.78], [2.08, 10.41, 6.91], [8.32, 10.41, 8.82], [2.08, 8.32, 8.82], [0.0, 8.32, 8.99], [2.08, 10.41, 11.01], [0.0, 10.41, 11.01], [2.08, 8.32, 11.01], [0.0, 8.32, 13.05], [0.0, 10.41, 13.14], [2.08, 8.32, 13.14], [2.08, 10.41, 15.09], [0.0, 10.41, 15.27], [2.08, 8.32, 15.27], [8.31, 8.31, 17.04], [2.09, 10.44, 17.15], [2.06, 10.41, 19.08], [8.32, 10.4, 19.09], [2.07, 8.39, 18.94], [2.1, 10.57, 21.04], [8.25, 8.21, 20.76], [4.16, 2.08, 6.78], [6.24, 0.0, 6.78], [6.25, 2.09, 6.91], [4.16, 2.08, 8.82], [6.24, 12.48, 8.82], [4.16, 0.0, 8.99], [6.24, 2.08, 11.01], [4.16, 2.08, 11.01], [6.24, 0.0, 11.01], [4.16, 0.0, 13.05], [4.16, 2.08, 13.14], [6.24, 0.0, 13.14], [6.24, 2.08, 15.09], [4.16, 2.08, 15.27], [6.24, 0.0, 15.27], [4.16, 12.47, 17.04], [6.24, 1.93, 17.24], [6.24, 2.08, 19.19], [4.16, 2.07, 19.16], [6.23, 12.47, 19.38], [6.26, 2.55, 21.08], [4.0, 12.42, 20.83], [4.16, 6.24, 6.78], [6.24, 4.16, 6.78], [6.25, 6.25, 6.91], [4.16, 6.24, 8.82], [6.24, 4.15, 8.82], [4.16, 4.16, 8.99], [6.24, 6.24, 11.01], [4.16, 6.24, 11.01], [6.24, 4.16, 11.01], [4.16, 4.16, 13.05], [4.16, 6.24, 13.14], [6.24, 4.16, 13.14], [6.24, 6.24, 15.09], [4.16, 6.24, 15.27], [6.24, 4.16, 15.27], [4.16, 4.15, 17.0], [6.25, 6.21, 17.15], [6.22, 6.23, 19.07], [4.16, 6.24, 19.09], [6.22, 4.16, 18.93], [6.26, 6.1, 21.04], [4.27, 4.17, 20.72], [4.16, 10.41, 6.78], [6.24, 8.33, 6.78], [6.25, 10.41, 6.91], [4.16, 10.41, 8.82], [6.24, 8.32, 8.82], [4.16, 8.32, 8.99], [6.24, 10.41, 11.01], [4.16, 10.41, 11.01], [6.24, 8.32, 11.01], [4.16, 8.32, 13.05], [4.16, 10.41, 13.14], [6.24, 8.32, 13.14], [6.24, 10.41, 15.09], [4.16, 10.41, 15.27], [6.24, 8.32, 15.27], [4.15, 8.33, 17.03], [6.24, 10.49, 17.23], [6.24, 10.38, 19.17], [4.16, 10.42, 19.1], [6.22, 8.26, 18.93], [6.28, 9.84, 21.02], [4.1, 8.42, 20.75], [8.02, 9.12, 34.18], [6.27, 10.68, 33.77], [0.31, 10.68, 33.78], [1.39, 10.68, 32.14], [7.92, 9.12, 31.77], [1.96, 9.12, 31.44], [7.23, 10.68, 30.05], [1.26, 10.68, 29.7], [7.77, 9.12, 29.35], [0.54, 9.12, 27.96], [7.06, 10.67, 27.61], [1.09, 10.68, 27.25], [6.35, 9.11, 25.86], [0.39, 9.11, 25.52], [6.92, 10.66, 25.2], [8.02, 10.68, 23.63], [6.23, 9.17, 23.47], [0.29, 9.12, 23.21], [8.02, 12.24, 34.18], [6.27, 1.31, 33.77], [0.31, 1.32, 33.78], [1.39, 1.31, 32.14], [7.92, 12.24, 31.77], [1.96, 12.24, 31.44], [7.23, 1.31, 30.05], [1.26, 1.32, 29.7], [7.77, 12.24, 29.35], [0.54, 12.24, 27.96], [7.06, 1.32, 27.61], [1.09, 1.31, 27.26], [6.36, 12.24, 25.89], [0.4, 12.24, 25.54], [6.92, 1.34, 25.19], [8.01, 1.31, 23.61], [6.23, 12.24, 23.62], [0.26, 12.24, 23.25], [3.86, 10.68, 34.18], [2.11, 12.24, 33.77], [4.48, 12.24, 33.78], [5.55, 12.24, 32.14], [3.76, 10.68, 31.77], [6.12, 10.68, 31.44], [3.07, 12.24, 30.05], [5.42, 12.24, 29.7], [3.61, 10.68, 29.35], [4.71, 10.68, 27.96], [2.9, 12.24, 27.6], [5.24, 12.24, 27.27], [2.18, 10.68, 25.83], [4.54, 10.67, 25.54], [2.74, 12.23, 25.13], [3.84, 12.24, 23.63], [2.06, 10.66, 23.35], [4.45, 10.69, 23.18], [8.02, 2.88, 34.18], [6.27, 4.44, 33.77], [0.31, 4.44, 33.78], [1.39, 4.44, 32.14], [7.92, 2.88, 31.77], [1.96, 2.87, 31.44], [7.23, 4.44, 30.05], [1.26, 4.44, 29.7], [7.77, 2.87, 29.35], [0.54, 2.87, 27.96], [7.06, 4.44, 27.6], [1.08, 4.44, 27.27], [6.35, 2.88, 25.85], [0.39, 2.87, 25.54], [6.9, 4.44, 25.13], [8.0, 4.43, 23.63], [6.22, 2.84, 23.42], [0.3, 2.88, 23.21], [3.86, 1.32, 34.18], [2.11, 2.88, 33.77], [4.48, 2.88, 33.78], [5.55, 2.88, 32.14], [3.76, 1.32, 31.77], [6.12, 1.31, 31.44], [3.07, 2.87, 30.05], [5.42, 2.88, 29.7], [3.61, 1.31, 29.35], [4.71, 1.31, 27.96], [2.9, 2.87, 27.61], [5.25, 2.88, 27.26], [2.19, 1.3, 25.85], [4.55, 1.32, 25.54], [2.76, 2.85, 25.18], [3.85, 2.87, 23.61], [2.06, 1.35, 23.41], [4.46, 1.3, 23.2], [8.02, 6.0, 34.18], [6.27, 7.56, 33.77], [0.31, 7.56, 33.78], [1.39, 7.56, 32.14], [7.92, 6.0, 31.77], [1.96, 6.0, 31.44], [7.23, 7.56, 30.05], [1.26, 7.56, 29.7], [7.77, 6.0, 29.35], [0.54, 6.0, 27.96], [7.06, 7.56, 27.6], [1.09, 7.56, 27.26], [6.35, 6.0, 25.83], [0.38, 6.0, 25.54], [6.91, 7.55, 25.13], [8.01, 7.56, 23.6], [6.22, 6.01, 23.36], [0.29, 5.98, 23.17], [3.86, 4.44, 34.18], [2.11, 6.0, 33.77], [4.48, 6.0, 33.78], [5.55, 6.0, 32.14], [3.76, 4.44, 31.77], [6.12, 4.44, 31.44], [3.07, 6.0, 30.05], [5.42, 6.0, 29.7], [3.61, 4.44, 29.35], [4.71, 4.43, 27.96], [2.9, 6.0, 27.61], [5.25, 6.0, 27.25], [2.2, 4.43, 25.89], [4.56, 4.43, 25.54], [2.76, 6.01, 25.2], [3.86, 5.99, 23.63], [2.06, 4.43, 23.62], [4.43, 4.43, 23.24], [3.86, 7.56, 34.18], [2.11, 9.12, 33.77], [4.48, 9.12, 33.78], [5.55, 9.12, 32.14], [3.76, 7.56, 31.77], [6.12, 7.56, 31.44], [3.07, 9.12, 30.05], [5.42, 9.12, 29.7], [3.61, 7.56, 29.35], [4.71, 7.56, 27.96], [2.9, 9.12, 27.6], [5.25, 9.11, 27.26], [2.19, 7.56, 25.86], [4.56, 7.56, 25.52], [2.74, 9.12, 25.13], [3.85, 9.12, 23.6], [2.07, 7.5, 23.47], [4.46, 7.55, 23.22]], "relaxed_positions_A": [[8.32, 2.08, 6.78], [2.08, 0.0, 6.78], [2.08, 2.09, 6.91], [8.32, 2.08, 8.82], [2.08, 12.48, 8.82], [0.0, 0.0, 8.99], [2.08, 2.08, 11.01], [0.0, 2.08, 11.01], [2.08, 0.0, 11.01], [0.0, 0.0, 13.05], [0.0, 2.08, 13.14], [2.08, 0.0, 13.14], [2.08, 2.08, 15.09], [0.0, 2.08, 15.27], [2.08, 0.0, 15.27], [8.33, -0.0, 17.0], [2.08, 2.21, 17.22], [2.07, 2.09, 19.17], [8.32, 2.09, 19.14], [2.06, 0.01, 18.9], [2.09, 1.64, 21.06], [0.12, 12.48, 20.71], [8.32, 6.24, 6.78], [2.08, 4.16, 6.78], [2.08, 6.25, 6.91], [8.32, 6.24, 8.82], [2.08, 4.15, 8.82], [0.0, 4.16, 8.99], [2.08, 6.24, 11.01], [0.0, 6.24, 11.01], [2.08, 4.16, 11.01], [0.0, 4.16, 13.05], [0.0, 6.24, 13.14], [2.08, 4.16, 13.14], [2.08, 6.24, 15.09], [0.0, 6.24, 15.27], [2.08, 4.16, 15.27], [8.31, 4.17, 17.03], [2.08, 6.17, 17.21], [2.08, 6.26, 19.17], [8.32, 6.24, 19.08], [2.07, 4.19, 19.38], [2.11, 6.81, 20.99], [8.15, 4.22, 20.81], [8.32, 10.41, 6.78], [2.08, 8.33, 6.78], [2.08, 10.41, 6.91], [8.32, 10.41, 8.82], [2.08, 8.32, 8.82], [0.0, 8.32, 8.99], [2.08, 10.41, 11.01], [0.0, 10.41, 11.01], [2.08, 8.32, 11.01], [0.0, 8.32, 13.05], [0.0, 10.41, 13.14], [2.08, 8.32, 13.14], [2.08, 10.41, 15.09], [0.0, 10.41, 15.27], [2.08, 8.32, 15.27], [8.32, 8.32, 17.03], [2.09, 10.46, 17.14], [2.05, 10.41, 19.07], [8.32, 10.4, 19.08], [2.06, 8.39, 18.91], [2.09, 10.57, 21.02], [8.25, 8.23, 20.76], [4.16, 2.08, 6.78], [6.24, 0.0, 6.78], [6.25, 2.09, 6.91], [4.16, 2.08, 8.82], [6.24, 12.48, 8.82], [4.16, 0.0, 8.99], [6.24, 2.08, 11.01], [4.16, 2.08, 11.01], [6.24, 0.0, 11.01], [4.16, 0.0, 13.05], [4.16, 2.08, 13.14], [6.24, 0.0, 13.14], [6.24, 2.08, 15.09], [4.16, 2.08, 15.27], [6.24, 0.0, 15.27], [4.15, 12.47, 17.03], [6.24, 1.95, 17.22], [6.24, 2.08, 19.17], [4.16, 2.08, 19.14], [6.23, 12.46, 19.38], [6.25, 2.53, 21.06], [3.99, 12.43, 20.81], [4.16, 6.24, 6.78], [6.24, 4.16, 6.78], [6.25, 6.25, 6.91], [4.16, 6.24, 8.82], [6.24, 4.15, 8.82], [4.16, 4.16, 8.99], [6.24, 6.24, 11.01], [4.16, 6.24, 11.01], [6.24, 4.16, 11.01], [4.16, 4.16, 13.05], [4.16, 6.24, 13.14], [6.24, 4.16, 13.14], [6.24, 6.24, 15.09], [4.16, 6.24, 15.27], [6.24, 4.16, 15.27], [4.17, 4.16, 17.0], [6.25, 6.2, 17.14], [6.22, 6.24, 19.07], [4.16, 6.24, 19.08], [6.22, 4.16, 18.9], [6.25, 6.09, 21.02], [4.28, 4.16, 20.71], [4.16, 10.41, 6.78], [6.24, 8.33, 6.78], [6.25, 10.41, 6.91], [4.16, 10.41, 8.82], [6.24, 8.32, 8.82], [4.16, 8.32, 8.99], [6.24, 10.41, 11.01], [4.16, 10.41, 11.01], [6.24, 8.32, 11.01], [4.16, 8.32, 13.05], [4.16, 10.41, 13.14], [6.24, 8.32, 13.14], [6.24, 10.41, 15.09], [4.16, 10.41, 15.27], [6.24, 8.32, 15.27], [4.15, 8.33, 17.03], [6.25, 10.48, 17.21], [6.24, 10.38, 19.17], [4.16, 10.41, 19.08], [6.22, 8.26, 18.91], [6.27, 9.84, 21.0], [4.1, 8.41, 20.75], [7.98, 9.12, 34.22], [6.22, 10.68, 33.82], [0.27, 10.68, 33.82], [1.34, 10.68, 32.18], [7.88, 9.12, 31.82], [1.91, 9.12, 31.49], [7.18, 10.68, 30.09], [1.21, 10.68, 29.74], [7.73, 9.12, 29.4], [0.5, 9.11, 28.0], [7.03, 10.67, 27.66], [1.06, 10.67, 27.28], [6.35, 9.11, 25.89], [0.4, 9.1, 25.56], [6.93, 10.67, 25.22], [8.03, 10.68, 23.61], [6.25, 9.17, 23.51], [0.31, 9.12, 23.25], [7.98, 12.24, 34.22], [6.22, 1.31, 33.82], [0.27, 1.31, 33.82], [1.34, 1.31, 32.18], [7.88, 12.24, 31.82], [1.91, 12.24, 31.49], [7.18, 1.31, 30.09], [1.21, 1.31, 29.74], [7.73, 12.24, 29.4], [0.5, 12.24, 28.0], [7.03, 1.31, 27.66], [1.06, 1.31, 27.29], [6.35, 12.24, 25.9], [0.41, 12.24, 25.57], [6.93, 1.33, 25.21], [8.02, 1.31, 23.61], [6.24, 12.24, 23.64], [0.29, 12.24, 23.27], [3.82, 10.68, 34.22], [2.06, 12.24, 33.82], [4.43, 12.24, 33.82], [5.51, 12.24, 32.18], [3.72, 10.68, 31.82], [6.07, 10.68, 31.49], [3.02, 12.24, 30.09], [5.38, 12.24, 29.74], [3.57, 10.68, 29.4], [4.66, 10.68, 28.0], [2.87, 12.23, 27.66], [5.22, 12.24, 27.29], [2.18, 10.67, 25.87], [4.54, 10.67, 25.57], [2.74, 12.23, 25.16], [3.86, 12.24, 23.64], [2.09, 10.66, 23.42], [4.47, 10.69, 23.2], [7.98, 2.87, 34.22], [6.22, 4.43, 33.82], [0.27, 4.44, 33.82], [1.34, 4.43, 32.18], [7.88, 2.87, 31.82], [1.91, 2.87, 31.49], [7.18, 4.43, 30.09], [1.21, 4.43, 29.74], [7.73, 2.87, 29.4], [0.5, 2.87, 28.0], [7.03, 4.44, 27.66], [1.06, 4.43, 27.29], [6.34, 2.87, 25.89], [0.38, 2.87, 25.58], [6.9, 4.44, 25.16], [8.02, 4.43, 23.64], [6.25, 2.83, 23.47], [0.31, 2.88, 23.23], [3.82, 1.31, 34.22], [2.06, 2.87, 33.82], [4.43, 2.87, 33.82], [5.51, 2.87, 32.18], [3.72, 1.31, 31.82], [6.07, 1.31, 31.49], [3.02, 2.87, 30.09], [5.38, 2.87, 29.74], [3.57, 1.31, 29.4], [4.66, 1.31, 28.0], [2.87, 2.87, 27.66], [5.22, 2.87, 27.29], [2.18, 1.31, 25.89], [4.54, 1.31, 25.58], [2.76, 2.85, 25.21], [3.86, 2.87, 23.61], [2.09, 1.35, 23.46], [4.47, 1.3, 23.23], [7.98, 6.0, 34.22], [6.22, 7.56, 33.82], [0.27, 7.56, 33.82], [1.34, 7.56, 32.18], [7.88, 6.0, 31.82], [1.91, 5.99, 31.49], [7.18, 7.55, 30.09], [1.21, 7.56, 29.74], [7.73, 5.99, 29.4], [0.5, 5.99, 28.0], [7.03, 7.55, 27.65], [1.06, 7.56, 27.28], [6.34, 6.0, 25.87], [0.37, 6.0, 25.57], [6.91, 7.55, 25.16], [8.02, 7.55, 23.61], [6.25, 6.0, 23.42], [0.31, 5.98, 23.2], [3.82, 4.43, 34.22], [2.06, 5.99, 33.82], [4.43, 6.0, 33.82], [5.51, 5.99, 32.18], [3.72, 4.43, 31.82], [6.07, 4.43, 31.49], [3.02, 5.99, 30.09], [5.38, 6.0, 29.74], [3.57, 4.43, 29.4], [4.66, 4.43, 28.0], [2.87, 6.0, 27.66], [5.22, 6.0, 27.28], [2.18, 4.43, 25.9], [4.57, 4.43, 25.57], [2.77, 6.0, 25.22], [3.87, 5.99, 23.61], [2.08, 4.43, 23.64], [4.45, 4.43, 23.27], [3.82, 7.56, 34.22], [2.06, 9.12, 33.82], [4.43, 9.12, 33.82], [5.51, 9.12, 32.18], [3.72, 7.56, 31.82], [6.07, 7.55, 31.49], [3.02, 9.12, 30.09], [5.38, 9.12, 29.74], [3.57, 7.55, 29.4], [4.66, 7.55, 28.0], [2.87, 9.12, 27.65], [5.22, 9.11, 27.28], [2.19, 7.56, 25.89], [4.56, 7.56, 25.56], [2.75, 9.12, 25.16], [3.86, 9.12, 23.61], [2.09, 7.5, 23.51], [4.47, 7.55, 23.26]], "largest_force_eV_per_A": 0.032}, "run_times": ["structure search with the learned potential PET-MAD and D3 (276 atoms): 687 s on 16 vCPUs (AMD EPYC).", "r²SCAN+rVV10 relaxation of a slab in our DFT code, 5 runs (132 to 276 atoms): 65 to 1,499 s each on 16 vCPUs (AMD EPYC).", "r²SCAN+rVV10 single point of a slab in our DFT code (276 atoms): 497 s on 60 vCPUs (Intel Xeon).", "r²SCAN+rVV10 single point of a slab in our DFT code (132 atoms): 931 s on 16 vCPUs (AMD EPYC).", "r²SCAN+rVV10 single point of a slab in our DFT code, 2 runs (132 to 144 atoms): 106 to 150 s each on 16 vCPUs (AMD EPYC).", "r²SCAN+rVV10 single point of a slab in our DFT code (276 atoms): 1,304 s on 60 vCPUs (AMD EPYC)."]}